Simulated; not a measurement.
{"step": "Mo((CH3)3CN)2(N(CH3)2)2* → Mo((CH3)3CN)2(N(CH3)2)* + N(CH3)2*", "face": "Mo₅Si₃(110)", "about": "Part of a network of reactions for the thermal atomic layer deposition of Mo5Si3 on itself. The slab was cut from the crystal at rev-vdW-DF2's lattice (a = 9.661, c = 4.905 Å), and is 6.8 Å thick, with its lowest 39% of atoms held and Si outermost. In rev-vdW-DF2 it had the lowest surface energy of 18 endings of 3 low-index faces that aren't polar, each in its smallest cell, at chemical potentials midway between those of the film's equilibria with its two neighbouring solids. In rev-vdW-DF2's tests of this slab with Cl, CO and an adatom, a finer k-mesh than the energies' moved an energy of adsorption by up to 0.01 eV (0.7%), a wider cell (where the site was the same) by 0.010 eV (0.5%), and more held layers by 0.11 eV (5.8%), where the percentages are of those energies' mean size.", "method": "Plane-wave PAW DFT in our DFT code. rev-vdW-DF2 made the structures and vibrations, from starts that learned potentials proposed, and r²SCAN+rVV10, optB88-vdW and RPBE are single points on those structures. optB88-vdW is close kin to rev-vdW-DF2, so their agreement shows little, and RPBE has no dispersion, so it binds large fragments too weakly. A star marks what is adsorbed. Each fragment is alone in its cell on a clean face, where a film that grows is crowded and rough. Energies are electronic, with no zero-point energy unless they say so. The slab is Mo50Si40, with its lowest 35 atoms held, in a cell of 1.68 nm² by 27.5 Å, with a dipole correction. Its k-mesh is 2×2 shifted for structures and 3×3 shifted for energies, which are extrapolated from a Gaussian smearing of 0.2 eV. Each energy had a search for lower electronic states. rev-vdW-DF2's also tested for a magnet, and the other methods have spin only where it found one. Wavenumbers are with the slab held still, so by the reduced mass the stretch of a bond to one of its atoms is too low, by up to about half where that atom is much the lighter. Reactants and products are each at their lowest found, and apart, from runs that aren't among those timed here. For a metal complex that any cycle doses, a whole silane, H2, O2, O3 and N2O, that is only among the forms in which it lands from the gas. Free molecules and solids were relaxed in rev-vdW-DF2 too, in cells and meshes of their own, and each method has one cutoff for them and the slab. Atoms count as bonded within 1.22 times the sum of their covalent radii plus 0.1 Å, and hollows of different stacking aren't told apart.", "search": "The learned potential PET-MAD began 18 scans and 40 guesses with the bonds half made, and refined the lowest, which it also tried at 24 other places. Another learned potential climbed from 32 copies of the lowest tops. A second search began from a low pose of Mo((CH3)3CN)2(N(CH3)2)2* that DFT had relaxed, and DFT also tried pulling that apart. DFT tried 4 of the lowest paths, and a lower one may exist. Moves between sites and conformers are taken to be faster than the step. One calculator jumped between all these structures, which is the likely cause of any warning on its trajectory's energy.", "known_errors": ["Against 15 barriers of small molecules on Ru, Rh, Ir and NiAl, derived from measurements (three are those of functionals that match molecular beams, one of them RPBE), the mean absolute error was 0.41 eV (46% of the mean size) in rev-vdW-DF2, 0.50 (55%) in r²SCAN+rVV10, 0.35 (39%) in optB88-vdW and 0.16 (18%) in RPBE. On average rev-vdW-DF2 put the 7 from the gas 0.56 eV (77%) too low, the 5 splittings on the surface 0.29 eV (31%) too low and the 3 recombinations 0.28 eV (22%) too high. In rev-vdW-DF2, 29 differences between them of over 0.2 eV (0.87 on average) were 58% off, and 86% had the right sign. So rev-vdW-DF2 missed our pass mark (0.2 eV and 25%, with differences under 50% off and 85% right in sign). RPBE met it. Trends between faces are barely tested. No measured case had a halogen, a precursor or a large ligand, or was on Mo or a silicide.", "In all 26 whole reactions that were checked against tabulated enthalpies (of metal halides, carbonyls and RuO₄), all four methods put the way from the gaseous precursor to the film too far uphill, by a mean 1.6 to 1.9 eV a molecule (47% to 57% of the mean size). Their spread doesn't show this error, and how it's shared among the steps is unknown.", "A random 162 steps were searched again on PET-MAD alone, about three times as hard and from another seed. In rev-vdW-DF2 its top was over 0.1 eV lower (about 14% of a typical barrier) in 24, and that much higher in 11. Only 10 of the lower ones were converged saddles that lead to the products, and those were at most 0.5 eV lower.", "As a test of the program alone, VASP made r²SCAN+rVV10 single points on the same structures for 1099 steps of smaller fragments without spin. Its barriers differed from our DFT code's by a mean 0.004 eV (0.6% of their mean size), and by at most 0.03."], "outcome": "On the lowest proposed path DFT found no saddle, and its start relaxed straight to the products. The top is no stationary point: DFT relaxed it with its reacting coordinates held where PET-MAD's path was highest, and with springs on any other bond within the adsorbate that was about to part.", "top_above_the_reactants_eV": {"r²SCAN+rVV10": 0.37, "optB88-vdW": 0.41, "RPBE": 0.77}, "top_above_the_free_molecule_eV": {"r²SCAN+rVV10": -2.24, "optB88-vdW": -2.03, "RPBE": 1.01, "signs": "differ, but only by RPBE's"}, "reaction_energy_eV": {"rev-vdW-DF2": -1.38, "r²SCAN+rVV10": -1.34, "optB88-vdW": -1.28, "RPBE": -0.44, "range": "0.94 eV, 85% of their mean size (0.10 eV without RPBE)", "signs": "agree"}, "rates": {"about": "By transition-state theory, at kT/h over the highest in free energy of the top and the two sides, with no tunnelling, diffusion or count of equivalent paths. Where two fragments meet, a constant is per site, and is to be multiplied by both coverages. The adsorbate's atoms vibrate harmonically on a rigid slab, with imaginary modes and those under 50 cm⁻¹ raised to that, which understates the entropy of what is loosely bound.", "°C": [200, 300, 400], "forward": {"rev-vdW-DF2_zero_point_change_to_the_top_eV": -0.03, "rev-vdW-DF2_prefactor_over_the_top_at_300_°C_per_s": "8.9e+11", "log10_rate_constant_per_s": {"rev-vdW-DF2": [8.2, 8.9, 9.3], "r²SCAN+rVV10": [8.4, 9.0, 9.4], "optB88-vdW": [7.9, 8.6, 9.1], "RPBE": [4.0, 5.4, 6.4], "range": [4.4, 3.6, 3.0], "range_without_RPBE": [0.5, 0.4, 0.3]}}, "backward": {"rev-vdW-DF2_zero_point_change_to_the_top_eV": 0.0, "rev-vdW-DF2_prefactor_over_the_top_at_300_°C_per_s": "8.7e+12", "log10_rate_constant_per_s": {"rev-vdW-DF2": [-5.9, -2.6, -0.3], "r²SCAN+rVV10": [-5.2, -2.1, 0.2], "optB88-vdW": [-5.1, -2.0, 0.3], "RPBE": [0.0, 2.3, 3.9], "range": [5.9, 4.9, 4.2], "range_without_RPBE": [0.8, 0.6, 0.6]}}, "from_the_gas": {"about": "Of an ideal gas that is trapped at every collision, and then either leaves or takes this step, on 15 sites a nm².", "collisions_per_site_and_s_at_10_Pa": [4500.0, 4100.0, 3700.0], "log10_chance_per_collision": {"rev-vdW-DF2": [0.0, 0.0, 0.0], "r²SCAN+rVV10": [0.0, 0.0, 0.0], "optB88-vdW": [0.0, 0.0, 0.0], "RPBE": [-22.5, -20.4, -18.9], "range": [22.5, 20.4, 18.9], "range_without_RPBE": [0.0, 0.0, 0.0]}}}, "in_rev-vdW-DF2": {"apart": {"Mo((CH3)3CN)2(N(CH3)2)2*": "Mo to 1 Si; N to 1 Si (×2)", "Mo((CH3)3CN)2(N(CH3)2)*": "Mo to 3 Mo and 3 Si; N to 2 Mo; N to 1 Si", "N(CH3)2*": "N to 2 Mo"}, "along_the_path": {"top": {"eV_against_the_top_on_the_structures_mesh": 0.0, "parting_Mo1–N43_Å": 2.91, "bonded": "Mo to 1 Mo and 2 Si; N to 1 Si (×2); N to 1 Mo"}, "after": {"eV_against_the_top_on_the_structures_mesh": -0.6, "parting_Mo1–N43_Å": 5.08, "bonded": "Mo to 1 Mo and 2 Si; N to 1 Si; N to 1 Mo; N to 2 Si"}}, "at_the_top": {"bonds_to_the_slab_Å": {"Mo1–Si(s)": [2.48, 2.79], "Mo1–Mo(s)": [3.08], "N29–Si(s)": [1.85], "N34–Mo(s)": [2.29], "N43–Si(s)": [1.82]}, "own_bonds_Å": {"C2–C6": 1.54, "C6–C7": 1.54, "C6–C11": 1.54, "Mo1–N15": 1.79, "C6–N15": 1.46, "C16–C20": 1.54, "C20–C21": 1.53, "C20–C25": 1.53, "C20–N29": 1.5, "Mo1–N34": 2.06, "C30–N34": 1.48, "N34–C35": 1.48, "C39–N43": 1.47, "N43–C44": 1.47}, "bader_charge_e": -1.12, "bader_charges_e": {"Mo1": 1.65, "C2": 0.03, "C7": 0.02, "C11": 0.03, "N15": -1.04, "C16": 0.01, "C20": 0.33, "C21": 0.02, "C25": -0.0, "N29": -1.36, "C30": 0.28, "N34": -1.08, "C35": 0.27, "C39": 0.29, "N43": -1.34, "C44": 0.31}, "work_function_eV": {"clean": 4.94, "with_it": 3.61}, "d_band_centre_of_the_bonded_atoms_when_clean_eV": -0.32, "largest_move_of_a_slab_atom_Å": 0.35, "wavenumbers_cm-1": "31i 45 50 56 66 85 87 101 107 122 134 145 167 181 184 193 203 209 216 223 240 248 255 262 275 277 282 285 288 294 304 309 321 323 331 341 366 375 379 390 460 470 480 496 497 525 539 554 632 781 785 886 889 893 895 898 901 929 930 933 991 1004 1008 1008 1013 1021 1050 1059 1073 1095 1110 1113 1115 1145 1169 1179 1184 1186 1194 1207 1208 1330 1337 1338 1341 1364 1370 1371 1375 1393 1397 1403 1412 1413 1415 1419 1421 1426 1427 1429 1431 1432 1435 1437 1439 1442 1445 1449 1453 1464 1469 2869 2875 2882 2886 2900 2937 2941 2943 2943 2945 2950 2954 2961 2964 2977 3001 3004 3008 3008 3012 3013 3013 3018 3021 3028 3035 3036 3037 3053 3063", "structure_Å": "Mo1 0.00 0.00 2.09; C2 -0.26 -2.28 5.36; H3 -0.93 -2.87 4.73; H4 -0.44 -2.57 6.41; H5 0.78 -2.55 5.11; C6 -0.49 -0.77 5.20; C7 -1.86 -0.40 5.80; H8 -2.07 0.67 5.66; H9 -2.67 -0.98 5.35; H10 -1.86 -0.61 6.88; C11 0.61 -0.04 6.01; H12 0.58 -0.38 7.06; H13 0.45 1.05 6.00; H14 1.60 -0.26 5.60; N15 -0.39 -0.35 3.81; C16 -0.42 2.93 3.77; H17 -0.34 3.72 4.53; H18 -0.64 1.98 4.27; H19 -1.25 3.17 3.10; C20 0.89 2.85 2.97; C21 2.09 2.51 3.86; H22 3.02 2.51 3.26; H23 1.98 1.53 4.33; H24 2.20 3.27 4.65; C25 1.11 4.22 2.33; H26 2.10 4.32 1.87; H27 1.03 5.00 3.11; H28 0.34 4.44 1.57; N29 0.77 1.73 1.97; C30 2.75 -1.05 2.08; H31 2.69 -1.05 3.19; H32 3.09 -0.07 1.74; H33 3.49 -1.81 1.77; N34 1.42 -1.37 1.51; C35 1.02 -2.70 2.03; H36 -0.04 -2.91 1.79; H37 1.17 -2.74 3.12; H38 1.63 -3.49 1.56; C39 -3.43 0.13 2.57; H40 -2.98 0.25 3.57; H41 -4.51 -0.09 2.69; H42 -3.33 1.09 2.04; N43 -2.74 -0.93 1.82; C44 -2.87 -2.22 2.51; H45 -2.36 -2.16 3.48; H46 -3.93 -2.50 2.68; H47 -2.41 -3.02 1.91; Mo(s) 1.03 -0.84 -0.68; Si(s) -1.17 0.49 -0.04; Si(s) 1.08 1.69 0.14; Si(s) -3.17 -0.92 0.05"}}, "notes": ["Whatever has over nine atoms other than H is in a wider cell than the rest. Each energy is taken against its own cell's clean slab.", "Another path has a saddle in rev-vdW-DF2, at +0.24 eV from this top.", "In RPBE the reactant lies above the free molecule at this structure, so that method's rates here mean little."], "run_times": ["a search for a fragment's poses with the learned potential PET-MAD (137 atoms): 2,046 s on 16 vCPUs (AMD EPYC).", "a search for a step's saddles with the learned potential PET-MAD, 2 runs (137 atoms): 2,156 to 3,578 s each on 16 vCPUs (Intel Xeon).", "rev-vdW-DF2 search for a saddle and its ends in our DFT code, with the learned potential PET-MAD choosing the steps, 4 runs (137 atoms): 1,000 to 6,357 s each on 16 vCPUs (AMD EPYC, Intel Xeon).", "rev-vdW-DF2 relaxation of a slab in our DFT code (90 atoms): 49 s on 16 vCPUs (AMD EPYC).", "rev-vdW-DF2 single point on a slab in our DFT code, with a search for lower electronic states, 3 runs (90 to 137 atoms): 149 to 776 s each on 16 vCPUs (AMD EPYC, Intel Xeon).", "r²SCAN+rVV10 single point on a slab in our DFT code, with a search for lower electronic states, 2 runs (90 to 137 atoms): 187 to 447 s each on 16 vCPUs (AMD EPYC).", "optB88-vdW single point on a slab in our DFT code, with a search for lower electronic states, 2 runs (90 to 137 atoms): 121 to 125 s each on 16 vCPUs (AMD EPYC, Intel Xeon).", "RPBE single point on a slab in our DFT code, with a search for lower electronic states, 2 runs (90 to 137 atoms): 66 to 82 s each on 16 vCPUs (AMD EPYC).", "searches for saddles and their ends with a learned potential, and not DFT (137 atoms): 33 s on one shared H100.", "rev-vdW-DF2 force constants of an adsorbate by finite differences in our DFT code, 8 runs (137 atoms): 1,090 to 3,094 s each on 16 vCPUs (AMD EPYC, Intel Xeon)."]}